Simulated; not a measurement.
{"material": "amorphous SiO₂ on GaN", "family": "amorphous insulators on GaN and silicon carbide", "design": {"channel": "GaN", "host": "Si", "guest": null, "share": 0.1, "nitrogen": 0}, "what": "one cell of amorphous SiO₂", "formula": "O78Si39", "method": "Quenched from the melt with the learned potential PET-MAD, which also gave the vibrations, and relaxed with its cell in r²SCAN (our DFT code). The gap with vibrations is from one snapshot, so its difference from the gap at rest is noisy. A gap is at Γ. It passes over one filled level for every 20 anions, and up to as many empty ones that are spread over fewer than ten atoms. The optical permittivity is from r²SCAN in VASP.", "check_against_measurements": {"summary": "Barriers for holes were compared with 18 photoemission values from three groups, mostly of simple oxides on GaN. A change of insulator within one group's values was 0.63 eV off, against 1.03 eV for predicting no change, but among the metal oxides alone it was hardly better than predicting no change. Barriers for electrons failed the same check (1.6 eV off, no better than no change), and oxynitrides, the interface's own dipole and the other properties are unchecked.", "properties": {"barrier for holes": {"bar": "missed, with an error in a change of 0.63 eV, where 0.5 was allowed and predicting no change gives 1.03", "least_change_taken_as_resolved": "0.65 eV"}}, "failed": {"barrier for electrons": "an error in a change of 1.63 eV, against a bar of 0.50 and 1.60 for predicting no change"}}, "caveats": ["The hybrid's gaps of these glasses can miss those of real films by about 2 eV either way. Silica's is 9.9 eV against a measured 8.9 (Afanas'ev and Stesmans, 2000), and MgO's barriers on GaN are 2.3 eV for holes and 0.1 for electrons, against a measured 1.2 and 2.8 (Supardan and colleagues, 2019)."], "caution": "Some of these results are doubtful; see the notes after them.", "quench_ps": 13.8, "partly_crystallised": false, "density_g_cm3": 2.279, "optical_permittivity_zz": 2.162, "gap_ev": {"r2scan": 5.944, "hse06": 7.072, "dielectric_dependent_pbe0": 10.077, "dielectric_dependent_pbe0_with_vibrations": 9.757}, "cations": {"Si": {"anions_around": 3.974, "median_bond_angstrom": 1.623}}, "largest_force_left_ev_angstrom": 0.036, "structure_from_learned_potential": {"lattice_angstrom": [[11.913, 0.0, 0.0], [0.0, 11.913, 0.0], [0.0, 0.0, 11.913]], "sites_fractional": [["O", 0.3305, 0.5335, 0.504], ["Si", 0.0716, 0.7051, 0.1625], ["O", 0.5002, 0.5418, 0.9661], ["O", 0.7789, 0.8356, 0.8875], ["Si", 0.0963, 0.9071, 0.9952], ["O", 0.0538, 0.7135, 0.2973], ["Si", 0.5194, 0.4133, 0.6021], ["O", 0.0015, 0.8848, 0.8991], ["O", 0.6607, 0.0259, 0.2706], ["Si", 0.9834, 0.813, 0.5982], ["O", 0.1989, 0.4952, 0.3463], ["O", 0.2993, 0.9117, 0.5079], ["O", 0.6909, 0.6556, 0.4778], ["O", 0.7089, 0.9937, 0.4887], ["O", 0.1948, 0.6558, 0.1328], ["O", 0.8061, 0.5188, 0.0141], ["O", 0.0532, 0.2228, 0.9239], ["O", 0.6437, 0.6211, 0.2574], ["Si", 0.6964, 0.3261, 0.3305], ["Si", 0.9716, 0.2733, 0.8311], ["O", 0.9759, 0.6186, 0.1182], ["O", 0.8669, 0.1848, 0.825], ["O", 0.6968, 0.8394, 0.647], ["O", 0.5144, 0.7701, 0.7671], ["O", 0.2405, 0.2762, 0.6002], ["Si", 0.7483, 0.3049, 0.5536], ["Si", 0.474, 0.672, 0.9975], ["O", 0.6504, 0.3836, 0.6002], ["Si", 0.5385, 0.2439, 0.1472], ["Si", 0.7951, 0.4304, 0.9137], ["O", 0.948, 0.5334, 0.3902], ["Si", 0.2667, 0.5812, 0.6143], ["O", 0.187, 0.3367, 0.2023], ["Si", 0.6044, 0.0042, 0.1478], ["Si", 0.7059, 0.8123, 0.003], ["O", 0.4522, 0.3919, 0.7163], ["O", 0.5611, 0.3636, 0.0847], ["Si", 0.3826, 0.7337, 0.7786], ["O", 0.3637, 0.1253, 0.4961], ["Si", 0.1674, 0.3645, 0.3322], ["O", 0.3436, 0.4192, 0.066], ["O", 0.9187, 0.3907, 0.8787], ["O", 0.4523, 0.3152, 0.9146], ["Si", 0.5107, 0.0646, 0.7832], ["O", 0.7039, 0.2471, 0.4398], ["Si", 0.6308, 0.9555, 0.3835], ["O", 0.618, 0.4344, 0.3574], ["Si", 0.2346, 0.8323, 0.599], ["O", 0.4191, 0.49, 0.286], ["Si", 0.4654, 0.4168, 0.0032], ["Si", 0.3142, 0.9945, 0.9398], ["O", 0.2627, 0.2886, 0.3913], ["O", 0.5126, 0.7738, 0.5591], ["O", 0.5024, 0.9695, 0.4251], ["O", 0.8934, 0.8978, 0.5426], ["Si", 0.3974, 0.2968, 0.7941], ["Si", 0.1805, 0.35, 0.6968], ["O", 0.2169, 0.6997, 0.5684], ["O", 0.4382, 0.9947, 0.8797], ["O", 0.4471, 0.3339, 0.5135], ["O", 0.5238, 0.9748, 0.6797], ["O", 0.0523, 0.3077, 0.7246], ["Si", 0.8735, 0.636, 0.0326], ["O", 0.2378, 0.0905, 0.879], ["O", 0.4209, 0.6756, 0.1229], ["O", 0.3336, 0.0261, 0.0719], ["O", 0.6332, 0.2498, 0.2423], ["O", 0.9873, 0.7093, 0.5104], ["O", 0.3086, 0.6779, 0.3187], ["O", 0.6835, 0.9315, 0.0645], ["Si", 0.3216, 0.5519, 0.3677], ["Si", 0.3327, 0.2573, 0.5019], ["Si", 0.7754, 0.9382, 0.5936], ["O", 0.8053, 0.0136, 0.7019], ["O", 0.6876, 0.3912, 0.8576], ["O", 0.4344, 0.1726, 0.7494], ["O", 0.9315, 0.7789, 0.72], ["O", 0.4933, 0.9306, 0.1764], ["O", 0.4053, 0.2441, 0.1808], ["Si", 0.3607, 0.9585, 0.1864], ["Si", 0.5459, 0.5394, 0.3128], ["Si", 0.3064, 0.711, 0.1876], ["Si", 0.9078, 0.7976, 0.8522], ["O", 0.5312, 0.5498, 0.5996], ["O", 0.105, 0.8738, 0.613], ["O", 0.0615, 0.8258, 0.0992], ["O", 0.865, 0.3696, 0.5193], ["O", 0.3764, 0.7178, 0.9133], ["O", 0.653, 0.8265, 0.347], ["O", 0.2349, 0.2232, 0.0402], ["O", 0.5691, 0.1231, 0.0896], ["O", 0.8244, 0.368, 0.3031], ["O", 0.1816, 0.4832, 0.6597], ["O", 0.092, 0.0389, 0.0336], ["Si", 0.9202, 0.402, 0.3968], ["Si", 0.294, 0.3066, 0.1258], ["Si", 0.1516, 0.146, 0.9708], ["Si", 0.5628, 0.8446, 0.665], ["O", 0.3286, 0.0172, 0.3052], ["O", 0.2903, 0.8442, 0.1826], ["O", 0.6396, 0.1096, 0.811], ["O", 0.8416, 0.7137, 0.3314], ["O", 0.3463, 0.6163, 0.7197], ["O", 0.7875, 0.7314, 0.0777], ["O", 0.0397, 0.3391, 0.3735], ["Si", 0.7637, 0.1317, 0.7527], ["Si", 0.3717, 0.0043, 0.4353], ["O", 0.5878, 0.746, 0.9886], ["O", 0.923, 0.6749, 0.9114], ["Si", 0.7089, 0.7041, 0.3491], ["O", 0.4957, 0.6284, 0.4041], ["Si", 0.9589, 0.6676, 0.3841], ["Si", 0.5606, 0.6529, 0.5197], ["O", 0.2633, 0.3251, 0.8032], ["O", 0.7623, 0.2108, 0.6452], ["O", 0.2246, 0.888, 0.9457], ["O", 0.3052, 0.831, 0.7183]]}, "structure_after_r2scan": {"lattice_angstrom": [[11.619, -0.443, 0.304], [-0.443, 11.904, 0.044], [0.304, 0.044, 12.371]], "sites_fractional": [["O", 0.3194, 0.5383, 0.4913], ["Si", 0.0624, 0.7001, 0.1585], ["O", 0.5018, 0.5378, 0.9696], ["O", 0.7859, 0.8364, 0.8826], ["Si", 0.0938, 0.8978, 0.9915], ["O", 0.0592, 0.7143, 0.2892], ["Si", 0.5216, 0.4262, 0.6113], ["O", 0.0145, 0.8734, 0.8886], ["O", 0.6821, 0.03, 0.2572], ["Si", 0.9822, 0.8111, 0.5958], ["O", 0.2016, 0.4895, 0.3304], ["O", 0.3111, 0.9099, 0.5104], ["O", 0.6911, 0.675, 0.4774], ["O", 0.7317, 0.9995, 0.466], ["O", 0.186, 0.651, 0.1288], ["O", 0.7924, 0.5114, 0.0132], ["O", 0.0503, 0.2089, 0.9259], ["O", 0.6564, 0.6255, 0.2642], ["Si", 0.6851, 0.3262, 0.3459], ["Si", 0.9706, 0.2654, 0.8435], ["O", 0.9563, 0.6166, 0.1181], ["O", 0.8618, 0.1776, 0.8237], ["O", 0.6923, 0.8642, 0.6384], ["O", 0.5105, 0.7753, 0.7569], ["O", 0.2363, 0.253, 0.6132], ["Si", 0.7398, 0.3185, 0.5606], ["Si", 0.4668, 0.6669, 0.9857], ["O", 0.6573, 0.415, 0.5938], ["Si", 0.5437, 0.2417, 0.1518], ["Si", 0.7918, 0.4175, 0.9216], ["O", 0.9458, 0.5376, 0.3854], ["Si", 0.2627, 0.5779, 0.6054], ["O", 0.1909, 0.3003, 0.227], ["Si", 0.6192, 0.0076, 0.1434], ["Si", 0.7058, 0.8148, 0.995], ["O", 0.4725, 0.3977, 0.7315], ["O", 0.5675, 0.3595, 0.0839], ["Si", 0.3756, 0.7274, 0.7728], ["O", 0.3672, 0.1299, 0.4852], ["Si", 0.1693, 0.3565, 0.3419], ["O", 0.3479, 0.4079, 0.0854], ["O", 0.9195, 0.3764, 0.9009], ["O", 0.4435, 0.3133, 0.9235], ["Si", 0.5067, 0.0644, 0.7798], ["O", 0.6837, 0.254, 0.4576], ["Si", 0.6453, 0.9639, 0.3708], ["O", 0.618, 0.4392, 0.3683], ["Si", 0.238, 0.8284, 0.6008], ["O", 0.4262, 0.4918, 0.2864], ["Si", 0.4686, 0.4105, 0.0116], ["Si", 0.3185, 0.9973, 0.951], ["O", 0.2608, 0.3018, 0.4152], ["O", 0.507, 0.7829, 0.5546], ["O", 0.516, 0.9847, 0.4169], ["O", 0.9022, 0.8993, 0.5434], ["Si", 0.4041, 0.2985, 0.8024], ["Si", 0.1844, 0.3391, 0.7004], ["O", 0.2123, 0.6958, 0.5698], ["O", 0.4396, 0.9934, 0.881], ["O", 0.4433, 0.3425, 0.5337], ["O", 0.5084, 0.9816, 0.6739], ["O", 0.0508, 0.3025, 0.7368], ["Si", 0.8618, 0.6334, 0.0294], ["O", 0.2468, 0.0926, 0.8939], ["O", 0.413, 0.678, 0.1074], ["O", 0.34, 0.0267, 0.0777], ["O", 0.6167, 0.2545, 0.2586], ["O", 0.987, 0.7131, 0.5047], ["O", 0.3155, 0.6772, 0.3057], ["O", 0.6913, 0.9331, 0.0579], ["Si", 0.3237, 0.5543, 0.3595], ["Si", 0.3307, 0.2557, 0.5121], ["Si", 0.7842, 0.9544, 0.5756], ["O", 0.815, 0.0478, 0.664], ["O", 0.687, 0.373, 0.8628], ["O", 0.4408, 0.1768, 0.7563], ["O", 0.9272, 0.7714, 0.7158], ["O", 0.4989, 0.9353, 0.1768], ["O", 0.4045, 0.2261, 0.1792], ["Si", 0.3634, 0.9581, 0.1882], ["Si", 0.553, 0.5413, 0.321], ["Si", 0.3014, 0.7089, 0.1803], ["Si", 0.9109, 0.7896, 0.8454], ["O", 0.5204, 0.5618, 0.5988], ["O", 0.1094, 0.8719, 0.6131], ["O", 0.0514, 0.8165, 0.0924], ["O", 0.8664, 0.3736, 0.5207], ["O", 0.3697, 0.6972, 0.9012], ["O", 0.6565, 0.8334, 0.3387], ["O", 0.2213, 0.2199, 0.0509], ["O", 0.591, 0.1297, 0.094], ["O", 0.8208, 0.3621, 0.3141], ["O", 0.1842, 0.467, 0.6516], ["O", 0.0822, 0.0265, 0.0319], ["Si", 0.9189, 0.4039, 0.3988], ["Si", 0.293, 0.289, 0.1376], ["Si", 0.147, 0.1399, 0.9757], ["Si", 0.5544, 0.8568, 0.6567], ["O", 0.3337, 0.0092, 0.3078], ["O", 0.2864, 0.8417, 0.1802], ["O", 0.6415, 0.0937, 0.8058], ["O", 0.8515, 0.7277, 0.334], ["O", 0.3389, 0.6133, 0.7086], ["O", 0.776, 0.7291, 0.0666], ["O", 0.0346, 0.3378, 0.3805], ["Si", 0.7621, 0.1397, 0.7431], ["Si", 0.38, 0.0072, 0.4312], ["O", 0.5813, 0.7531, 0.9719], ["O", 0.9173, 0.6693, 0.9089], ["Si", 0.7146, 0.7165, 0.35], ["O", 0.4978, 0.6314, 0.4054], ["Si", 0.9619, 0.673, 0.3826], ["Si", 0.5556, 0.6643, 0.5178], ["O", 0.2677, 0.3242, 0.8009], ["O", 0.7406, 0.2409, 0.6641], ["O", 0.2291, 0.8846, 0.9528], ["O", 0.3002, 0.8236, 0.7179]]}, "notes_on_the_results": {"known_limit": "Against 12 measured cases on GaN and SiC, ten of this method's conduction edges were within about 0.8 eV, as often high as low. MgO's was about 3 eV too low, and that of an oxide of Al and Ti 1.5 eV too high. So a change in the barrier for electrons between insulators was no better than predicting none. "}, "run_times": ["r²SCAN and HSE06 on the channel's crystal in our DFT code (4 atoms): 11 s on 16 vCPUs (Intel Xeon).", "melt, quench and vibrations of the glass with PET-MAD, 6 runs (117 atoms): 2,438 to 2,602 s each on 4 vCPUs (AMD EPYC).", "r²SCAN relaxation of the glass in our DFT code, 6 runs (117 atoms): 114 to 294 s each on 16 vCPUs (AMD EPYC, Intel Xeon).", "levels of the glass in our DFT code, once with HSE06 and twice with dielectric-dependent PBE0, 6 runs (117 atoms): 205 to 374 s each on 16 vCPUs (AMD EPYC, Intel Xeon).", "melt and quench of the insulator on the channel with PET-MAD, 10 runs (297 atoms): 925 to 2,233 s each on 16 vCPUs (AMD EPYC, Intel Xeon).", "r²SCAN relaxation of the stack in our DFT code, 10 runs (387 atoms): 253 to 471 s each on 16 vCPUs (AMD EPYC)."]}